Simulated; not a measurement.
{"material": "Ni on diamond(001)", "family": "contacts to diamond", "design": {"semiconductor": "diamond", "face": "(001)", "contact": "Ni", "termination": null}, "name": "Ni on diamond(001)", "semiconductor": "diamond", "semiconductor_face": "(001)", "contact": "Ni", "contact_structure": "fcc", "contact_space_group": "Fm-3m", "spin": "collinear, started from parallel moments", "terminating_element": null, "segregated_element": null, "method": "Periodic cells of alternating semiconductor and contact, each with two interfaces and its own orientation of the contact, which takes the strain. The learned potential PET-MAD chose each cell's endings and arrangement. Our DFT code then relaxed all but the semiconductor's middle in r²SCAN (PAW, 480 eV). A barrier joins r²SCAN's Fermi level to the bulk's HSE06 band edges through the electrostatic potential in that middle, with spin–orbit coupling in the valence edge. It and the interface energy are means of the cell's two interfaces. The interface energy is against the bulk semiconductor and the strained contact, whose strain energy is r²SCAN's, at the chemical potentials given, which are in the middle of any range that is left free, and against the pure element for any added atoms. What any stress in that crystal adds to their difference is taken out. The comparison with measurements doesn't test that strain energy. The interface energy with no reservoir has each cell at the potentials that favour it least, of those that the two crystals allow. A relaxation has settled once its forces are under 0.12 eV/Å and the next step promises under 0.03 eV, or once they are under 0.35 eV/Å and two steps have gained under 0.03 eV.", "check_against_measurements": {"summary": "This method failed its comparison with measurements on such contacts. Against published hole barriers of 38 contacts on bare or terminated diamond, it was 0.62 eV off (root mean square), and 0.31 eV too high on average. The difference between two contacts or terminations was 0.66 eV off, which ties with the 0.67 eV of predicting none. Compounds and interface energies are unchecked. That comparison came before terminated faces were made to keep their order, and a rerun of most of those cases was no better. The calculated gap is 5.30 eV, against a measured 5.47 (as quoted by Baumann and Nemanich, Journal of Applied Physics 83, 2072, 1998). So these values are this method's, and aren't known to be a real contact's.", "properties": {}}, "notes": ["with one cell, the barrier is that of the arrangement found, and another search could give a different one", "every interface is clean and at 0 K; the search lets the outer 3 to 4 Å of each crystal mix, which for a reactive metal can take up most or all of the contact, as that may be only 11 Å thick", "the search is short and can miss the lowest arrangement, and the barriers have no image lowering or band bending", "the k-mesh is shifted to leave out the zone's centre, so states at a band's very edge aren't sampled; a negative barrier means that the Fermi level lies in the band, and its size is rough", "VASP supplied the band edges' small steps from the k-mesh to the true extrema, and the spin–orbit shift"], "electron_barrier_eV": 4.44, "hole_barrier_eV": 0.86, "hse06_band_gap_eV": 5.3, "interface_energy_J_per_m2": 2.98, "interface_energy_with_no_reservoir_J_per_m2": 2.98, "values_are": "means over the cells", "cells_without_a_result": 0, "barrier_standard_error_eV": 0.14, "barrier_standard_error_is": "from the 0.14 eV by which such a contact's cells usually scatter", "chemical_potentials_against_the_elements_eV": {"C": 0.0, "Ni": 0.0}, "cells": [{"contact_face": "(100)", "contact_strains_percent": [2.4, 2.4], "area_angstrom2": 25.4, "formula": "C76Ni32", "electron_barrier_eV": 4.44, "hole_barrier_eV": 0.86, "interface_energy_J_per_m2": 2.98, "k_mesh": [6, 6, 1], "largest_force_eV_per_angstrom": 0.272, "relaxation_settled": true, "thickest_mixed_layer_angstrom": 0.0, "contact_atoms": 32, "contact_atoms_over_3.6_angstrom_from_the_semiconductors": 16, "structure_from_the_learned_potential": {"lattice_angstrom": [[5.035, 0.0, 0.0], [0.0, 5.035, 0.0], [1.26, -1.268, 30.617]], "species": ["Ni", "Ni", "Ni", "Ni", "Ni", "Ni", "Ni", "Ni", "C", "C", "C", "C", "C", "C", "C", "C", "C", "C", "C", "C", "C", "C", "C", "C", "C", "C", "C", "C", "C", "C", "C", "C", "C", "C", "C", "C", "C", "C", "C", "C", "C", "C", "C", "C", "C", "C", "C", "C", "C", "C", "C", "C", "C", "C", "C", "C", "C", "C", "C", "C", "C", "C", "C", "C", "C", "C", "C", "C", "C", "C", "C", "C", "C", "C", "C", "C", "C", "C", "C", "C", "C", "C", "C", "C", "Ni", "Ni", "Ni", "Ni", "Ni", "Ni", "Ni", "Ni", "Ni", "Ni", "Ni", "Ni", "Ni", "Ni", "Ni", "Ni", "Ni", "Ni", "Ni", "Ni", "Ni", "Ni", "Ni", "Ni"], "cartesian_positions_angstrom": [[5.033, 2.521, -11.16], [2.515, 2.521, -11.16], [2.515, 5.039, -11.16], [5.033, 5.039, -11.16], [3.775, 1.257, -9.402], [1.257, 3.782, -9.402], [3.775, 3.775, -9.402], [1.257, 1.265, -9.402], [3.776, 5.031, -7.984], [1.258, 5.044, -7.984], [3.777, 2.512, -7.983], [1.257, 2.528, -7.983], [5.036, 5.04, -7.133], [2.517, 5.033, -7.14], [2.516, 2.513, -7.137], [5.036, 2.519, -7.134], [5.035, 1.266, -6.222], [2.52, 1.25, -6.229], [-0.002, 3.778, -6.219], [2.513, 3.773, -6.228], [3.78, 1.258, -5.338], [1.259, 1.256, -5.343], [3.775, 3.774, -5.34], [1.257, 3.77, -5.34], [3.773, 2.517, -4.452], [1.257, 5.029, -4.447], [3.778, 5.036, -4.449], [1.262, 2.51, -4.448], [2.518, 2.518, -3.561], [2.518, 0.0, -3.561], [0.0, 2.518, -3.561], [0.0, 0.0, -3.561], [2.518, 3.777, -2.67], [2.518, 1.259, -2.67], [0.0, 3.777, -2.67], [0.0, 1.259, -2.67], [3.777, 1.259, -1.78], [3.777, 3.777, -1.78], [1.259, 1.259, -1.78], [1.259, 3.777, -1.78], [3.777, 2.518, -0.89], [3.777, 5.036, -0.89], [1.259, 2.518, -0.89], [1.259, 5.036, -0.89], [0.0, 0.0, 0.0], [0.0, 2.518, 0.0], [2.518, 0.0, 0.0], [2.518, 2.518, 0.0], [0.0, 1.259, 0.89], [0.0, 3.777, 0.89], [2.518, 1.259, 0.89], [2.518, 3.777, 0.89], [1.259, 3.777, 1.78], [1.259, 1.259, 1.78], [3.777, 3.777, 1.78], [3.777, 1.259, 1.78], [1.259, 0.0, 2.67], [1.259, 2.518, 2.67], [3.777, 0.0, 2.67], [3.777, 2.518, 2.67], [2.518, 2.518, 3.561], [2.518, 0.0, 3.561], [5.036, 2.518, 3.561], [5.036, 0.0, 3.561], [2.519, 1.254, 4.445], [2.52, 3.779, 4.455], [5.038, 1.259, 4.444], [5.034, 3.777, 4.458], [1.262, 3.78, 5.343], [3.776, 3.779, 5.344], [3.776, 1.255, 5.337], [1.263, 1.259, 5.349], [3.772, 5.037, 6.227], [3.782, 2.516, 6.223], [1.263, 5.035, 6.231], [1.262, 2.524, 6.229], [0.005, 2.521, 7.14], [0.002, 5.036, 7.135], [2.52, 2.523, 7.141], [2.518, 5.037, 7.135], [0.006, 3.778, 7.989], [5.037, 1.261, 7.988], [2.519, 1.256, 7.987], [2.523, 3.784, 7.989], [1.261, 1.259, 9.408], [3.781, 3.777, 9.409], [3.779, 1.259, 9.408], [1.263, 3.777, 9.409], [2.518, 5.034, 11.163], [2.518, 2.516, 11.162], [5.036, 2.516, 11.163], [5.036, 5.034, 11.162], [1.258, 3.774, 12.82], [1.258, 1.256, 12.82], [3.776, 3.774, 12.82], [3.776, 1.256, 12.82], [5.034, 2.514, 14.481], [5.034, 5.032, 14.481], [2.516, 2.514, 14.481], [2.516, 5.032, 14.481], [3.775, 1.255, 16.14], [3.775, 3.773, 16.14], [1.257, 1.255, 16.14], [1.257, 3.773, 16.14], [2.516, 5.03, 17.801], [2.516, 2.513, 17.801], [5.034, 5.03, 17.801], [5.034, 2.513, 17.801]]}, "structure_relaxed_in_r2scan": {"lattice_angstrom": [[5.035, 0.0, 0.0], [0.0, 5.035, 0.0], [1.263, -1.25, 30.802]], "species": ["Ni", "Ni", "Ni", "Ni", "Ni", "Ni", "Ni", "Ni", "C", "C", "C", "C", "C", "C", "C", "C", "C", "C", "C", "C", "C", "C", "C", "C", "C", "C", "C", "C", "C", "C", "C", "C", "C", "C", "C", "C", "C", "C", "C", "C", "C", "C", "C", "C", "C", "C", "C", "C", "C", "C", "C", "C", "C", "C", "C", "C", "C", "C", "C", "C", "C", "C", "C", "C", "C", "C", "C", "C", "C", "C", "C", "C", "C", "C", "C", "C", "C", "C", "C", "C", "C", "C", "C", "C", "Ni", "Ni", "Ni", "Ni", "Ni", "Ni", "Ni", "Ni", "Ni", "Ni", "Ni", "Ni", "Ni", "Ni", "Ni", "Ni", "Ni", "Ni", "Ni", "Ni", "Ni", "Ni", "Ni", "Ni"], "cartesian_positions_angstrom": [[5.031, 2.514, -11.192], [2.513, 2.514, -11.192], [2.514, 5.032, -11.192], [5.031, 5.032, -11.192], [3.772, 1.256, -9.435], [1.254, 3.773, -9.436], [3.772, 3.773, -9.435], [1.254, 1.255, -9.436], [3.773, 5.032, -7.983], [1.254, 5.031, -7.982], [3.771, 2.514, -7.981], [1.254, 2.514, -7.983], [5.031, 5.027, -7.138], [2.514, 5.032, -7.143], [2.511, 2.52, -7.138], [5.032, 2.513, -7.141], [5.03, 1.254, -6.229], [2.517, 1.255, -6.232], [0.002, 3.768, -6.224], [2.518, 3.779, -6.224], [3.772, 1.254, -5.344], [1.257, 1.262, -5.351], [3.777, 3.774, -5.34], [1.26, 3.777, -5.338], [3.777, 2.512, -4.45], [1.258, 5.042, -4.453], [3.778, 5.033, -4.448], [1.259, 2.514, -4.45], [2.518, 2.518, -3.561], [2.518, 0.0, -3.561], [0.0, 2.518, -3.561], [0.0, 0.0, -3.561], [2.518, 3.777, -2.67], [2.518, 1.259, -2.67], [0.0, 3.777, -2.67], [0.0, 1.259, -2.67], [3.777, 1.259, -1.78], [3.777, 3.777, -1.78], [1.259, 1.259, -1.78], [1.259, 3.777, -1.78], [3.777, 2.518, -0.89], [3.777, 5.036, -0.89], [1.259, 2.518, -0.89], [1.259, 5.036, -0.89], [0.0, 0.0, 0.0], [0.0, 2.518, 0.0], [2.518, 0.0, 0.0], [2.518, 2.518, 0.0], [0.0, 1.259, 0.89], [0.0, 3.777, 0.89], [2.518, 1.259, 0.89], [2.518, 3.777, 0.89], [1.259, 3.777, 1.78], [1.259, 1.259, 1.78], [3.777, 3.777, 1.78], [3.777, 1.259, 1.78], [1.259, 0.0, 2.67], [1.259, 2.518, 2.67], [3.777, 0.0, 2.67], [3.777, 2.518, 2.67], [2.518, 2.518, 3.561], [2.518, 0.0, 3.561], [5.036, 2.518, 3.561], [5.036, 0.0, 3.561], [2.519, 1.259, 4.452], [2.511, 3.776, 4.447], [5.04, 1.258, 4.451], [5.038, 3.777, 4.449], [1.258, 3.78, 5.347], [3.774, 3.776, 5.337], [3.78, 1.262, 5.34], [1.261, 1.259, 5.344], [3.781, 5.036, 6.222], [3.773, 2.518, 6.226], [1.266, 5.038, 6.234], [1.253, 2.518, 6.227], [-0.005, 2.526, 7.139], [0.001, 5.043, 7.14], [2.513, 2.529, 7.137], [2.528, 5.044, 7.144], [-0.0, 3.784, 7.983], [5.035, 1.268, 7.982], [2.518, 1.271, 7.981], [2.517, 3.784, 7.984], [1.259, 1.266, 9.435], [3.776, 3.784, 9.435], [3.776, 1.266, 9.435], [1.258, 3.784, 9.436], [2.517, 5.042, 11.192], [2.518, 2.524, 11.192], [5.035, 2.524, 11.192], [5.035, 5.042, 11.192], [1.259, 3.783, 12.859], [1.259, 1.265, 12.859], [3.776, 3.783, 12.859], [3.776, 1.265, 12.859], [5.035, 2.524, 14.551], [5.035, 5.041, 14.551], [2.517, 2.524, 14.551], [2.517, 5.041, 14.551], [3.776, 1.264, 16.251], [3.776, 3.782, 16.251], [1.258, 1.264, 16.251], [1.258, 3.782, 16.251], [2.517, 5.041, 17.943], [2.517, 2.523, 17.943], [5.035, 5.041, 17.943], [5.035, 2.523, 17.943]]}}], "notes_on_the_results": {"notes": ["the learned potential has no spin; in r²SCAN the moments were started parallel, and some may have turned over; no other start was tried, though another order may lie lower, and the real crystal may be antiferromagnetic or nonmagnetic"]}, "run_times": ["structure search with the learned potential PET-MAD, 3 runs (108 to 240 atoms): 626 to 1,355 s each on 16 vCPUs (AMD EPYC, Intel Xeon).", "r²SCAN relaxation in our DFT code (108 atoms): 885 s on 16 vCPUs (Intel Xeon).", "r²SCAN single point in our DFT code (108 atoms): 1,215 s on 16 vCPUs (Intel Xeon).", "r²SCAN relaxation of the bulk contact, strained and unstrained, in our DFT code (1 atoms): 109 s on 4 vCPUs (Intel Xeon)."]}